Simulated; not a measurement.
{"formula": "LiAcCd2O4", "space_group": "Cmcm", "property": "band gap", "method": {"name": "HSE06, without phonons or spin–orbit coupling, but for the values that name the coupling", "program": "dft", "known_error": "In our tests on 31 oxides and halides of Zn, Cd, Ga, In, Ge, Sn or Sb, HSE06's gap was nearly always narrower than the measured one, by 0.55 eV on average."}, "notes": ["The change that spin–orbit coupling makes to the gap is from HSE06 made self-consistent with it.", "Coordinates of k are in the reciprocal axes of the conventional cell."], "values": {"band_gap_eV": 2.74, "gap_type": "indirect", "valence_top_at": "zone-boundary point k = (0, 1, 0)", "conduction_bottom_at": "Γ", "least_direct_gap_eV": 2.81, "least_direct_gap_at": "Γ", "band_gap_with_spin_orbit_eV": 2.74, "least_direct_gap_with_spin_orbit_eV": 2.79}, "structure": {"cell": {"a": 3.484, "b": 11.147, "c": 11.079}, "sites": [["Li", "4c", 0, 0.1597, 0.25], ["Cd", "8f", 0, 0.3692, 0.5511], ["Ac", "4c", 0, 0.8912, 0.25], ["O", "4a", 0, 0, 0], ["O", "4c", 0, 0.5641, 0.25], ["O", "8f", 0, 0.2742, 0.1249]], "relaxed_in": "r²SCAN", "starting_structure": "a calculated one from the Alexandria database"}, "ground_state": {"method": "r²SCAN", "program": "dft", "energy_above_hull_meV_per_atom": 33, "band_gap_eV": 1.92, "band_gap_with_spin_orbit_eV": 1.92, "magnetic_order": "none"}, "run_times": {"this_property": ["HSE06 single point with band energies (16 atoms, 40 k-points, bands at 4 k-points): 24 s on 32 vCPUs (Intel Xeon).", "HSE06 single point (16 atoms, 24 k-points): 23 s on 16 vCPUs (Intel Xeon).", "HSE06+SOC single point (16 atoms, 24 k-points): 8.0 min on 32 vCPUs (Intel Xeon).", "Together these used 4.6 vCPU-hours."]}}